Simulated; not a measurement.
{"formula": "Pd4Pt3In", "space_group": "C2/m", "property": "optical response and colour of a metal", "method": {"name": "r²SCAN", "program": "dft", "known_error": "In our tests on 21 metals, its reflectance near 633 nm missed the measured one by 4 percentage points in the median, but by 19 to 28 in copper, TiN and AuAl₂, and in an earlier test by 38 in VN."}, "notes": ["The spectrum is that of independent particles, without local fields or spin–orbit coupling. The free electrons' damping isn't calculated, but taken as 0.1 eV. The transitions between bands are smeared by 0.1 eV, and their lifetimes, which would smooth peaks and dips, are left out.", "A reflectance is a flat surface's at normal incidence, and the colour is that of its mirror reflection in daylight. They and ε are means over polarisations. The film is free-standing and has that mean ε, and the sunlight is AM1.5G. The sphere is far smaller than the wavelength, and a value for a range is a mean over photon energy.", "The lowest plasmon is taken as the first energy at which ε₁ rises through zero with an ε₂ under 2, or under 5 if that zero is sharp. The strongest peak of energy loss can lie far higher. Over 8 eV ε₁ often grazes zero, so the plasmon can be many eV wide, and another zero could have counted. Its energy hasn't been tested against measurement."], "values": {"unscreened_plasma_energy_of_free_electrons_eV": 4.0, "least_unscreened_plasma_energy_over_polarisations_eV": 3.73, "polarisation_of_plasmon_and_onset": "in the direction in which the crystal conducts best", "lowest_plasmon_eV": 22.87, "interband_onset_eV": null, "reflectance_percent": {"450 nm": 61, "550 nm": 66, "633 nm": 69, "650 nm": 69}, "permittivity_at_633_nm": {"ε1": -13, "ε2": 21}, "interband_ε2": {"0.5 eV": 143, "0.75 eV": 73, "1 eV": 48, "1.25 eV": 37, "1.5 eV": 30, "2 eV": 20, "3 eV": 11, "5 eV": 5.2}, "plasmonic_quality_−ε1/ε2_at_633_nm": 0.64, "colour_CIELAB": {"L*": 85, "a*": 1, "b*": 4, "C*": 4}, "sunlight_absorbed_by_an_opaque_piece_percent": 29, "daylight_through_a_10_nm_film_percent": 22, "width_of_hyperbolic_range_eV": 0.0, "absorption_of_a_small_sphere_in_water_um2_per_um3": {"400 to 700 nm": 16, "700 to 1350 nm": 3.4}, "mean_interband_ε2_from_800_to_2500_nm": 58}, "structure": {"cell": {"a": 8.751, "b": 3.994, "c": 8.023, "beta": 117.48}, "sites": [["Pd", "4i", 0.2489, 0, 0.8756], ["Pd", "4i", 0.2494, 0, 0.3718], ["Pt", "2a", 0, 0, 0], ["Pt", "4i", 0.4993, 0, 0.7543], ["In", "2c", 0, 0, 0.5]], "relaxed_in": "r²SCAN", "starting_structure": "a calculated one from the Alexandria database"}, "ground_state": {"method": "r²SCAN", "program": "dft", "energy_above_hull_meV_per_atom": 30, "magnetic_order": "none"}, "notes_on_the_results": {"notes": ["The free electrons' plasma energy is 4.00 eV (4.2 along b, 4.0 at 25° from c and 3.7 at 53° from a). The plasmon is given for light polarised in the direction in which the crystal conducts best. That polarisation's ε₁ first rises through zero at 6.91 eV, but with an ε₂ of 4.1 that is too damped to count as a plasmon. With such a loss a zero counts only if its width is under a fifth of its energy, and this one's width is more than that energy. The lowest zero that is sharp, or has little loss, is the plasmon at 22.87 eV.", "For light polarised in the direction in which the crystal conducts best, the ε₂ of the transitions between bands is already over 1 at 0.3 eV, the lowest energy that is looked at, so no onset is given. A clear window, in which it stays under 1 just above the plasmon, is looked for only where the plasmon lies under 5 eV.", "At 633 nm, depending on the polarisation, the reflectance runs from 66 to 70%, a contrast of 4 points.", "The absorption of a small sphere of it in water has no strong, clear peak between 0.5 and 5 eV, but rises to 85 μm² per μm³ by 5 eV. The sphere's plasmon needs ε₁ near −3.5 and a small ε₂.", "From 6.81 eV to 7.47 eV, ε₁ is negative for one polarisation and positive for another. But to count as hyperbolic it has to be larger in size than ε₂ in both, and no such range is 0.05 eV wide. Within that stretch it comes nearest at 7.00 eV, where ε is −0.21 + 4.0i at 5° from c and 0.20 + 3.7i nearly perpendicular to the bc plane."]}, "run_times": {"this_property": ["r²SCAN single point with independent-particle optics (8 atoms, 480 k-points, 240-point k-mesh for the optics, 145 bands, k·p interpolation between the k-points): 3.1 min on 4 vCPUs (AMD EPYC)."]}}